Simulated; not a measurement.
{"formula": "NaO2", "space_group": "Pnnm", "property": "electronic permittivity and Born charges", "method": {"name": "HSE06 perturbation theory, with the ions held, on the structure from r²SCAN, in its magnetic order and averaged over that order's domains", "program": "dft", "known_error": "In our tests of HSE06 on 15 magnetic insulators, beside four in which it gave no value or didn't finish, the electronic permittivity was typically 6% from the measured one, and no crystal's mean error was much over 10%, except in two compounds of Eu, whose values were 20 and 51% too high."}, "notes": ["The indices and the reflectance, at normal incidence, hold well below the gap and above the vibrations, and the polarisability is by Clausius and Mossotti's relation. A single permittivity is a mean over directions, and the single index and the reflectance follow from the mean electronic permittivity. The principal indices are listed lowest first, and the birefringence is their spread.", "Tensors have x along a and y in the plane of a and b, and a Born tensor is that of the atom at its site's listed position, with a row for each direction of the field.", "The structure's stability wasn't tested in HSE06.", "The remaining notes are on the crystal's structure and ground state.", "Where the moments lie on non-metals, the gap in r²SCAN can be far narrower than a hybrid functional's.", "r²SCAN can choose the wrong magnetic order, or give one to a crystal that really has none."], "caution": "Some of these results are doubtful; see the notes after them.", "structure": {"cell": {"a": 4.344, "b": 5.534, "c": 3.285}, "sites": [["Na", "2a", 0, 0, 0], ["O", "4g", 0.1119, 0.4177, 0]], "relaxed_in": "r²SCAN", "starting_structure": "a measured one from the Crystallography Open Database"}, "values": {"electronic_permittivity": 2.08, "refractive_index": 1.44, "principal_refractive_indices": [1.38, 1.461, 1.479], "birefringence": 0.099, "reflectance_below_the_gap": 0.033, "electronic_polarisability_Å3_per_formula_unit": 2.49, "electronic_permittivity_tensor": [[2.19, 0, 0], [0, 2.13, 0], [0, 0, 1.9]], "born_charges_e": [{"site": "Na", "mean": 1.07, "tensor": [[1.14, -0.2, 0], [0.15, 1.04, 0], [0, 0, 1.02]]}, {"site": "O", "mean": -0.53, "tensor": [[-0.57, -0.05, 0], [0, -0.52, 0], [0, 0, -0.51]]}]}, "ground_state": {"method": "r²SCAN", "program": "dft", "energy_above_hull_meV_per_atom": 0, "magnetic_order": "antiferromagnetic"}, "notes_on_the_results": {"notes": ["Where the gap without exact exchange is narrow or closed, as it is here, HSE06's electronic permittivity can be far off."]}, "run_times": {"this_property": ["HSE06 single point (12 atoms, 48 k-points, spin-polarised): 24 s on 16 vCPUs (Intel Xeon).", "HSE06 DFPT permittivity and Born charges with their ground state (12 atoms, 48 k-points, further k-points of its own for the field's response, spin-polarised): 4.0 min on 32 vCPUs (Intel Xeon).", "Together these used 2.2 vCPU-hours."]}}